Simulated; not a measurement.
{"formula": "Y5Ga2Te", "space_group": "I4/mcm", "property": "a calculation that gave no result", "of": {"calculation": "magnetocrystalline anisotropy", "settings": {"functional": "r2SCAN", "self-consistent": false}}, "method": {"name": "magnetocrystalline anisotropy, for the crystal as relaxed in r²SCAN", "program": "dft"}, "notes": ["The remaining notes are on the crystal's structure and ground state.", "r²SCAN can give a metal moments that are too large, or that the real one lacks, and can choose the wrong order."], "structure": {"cell": {"a": 7.747, "c": 14.178}, "sites": [["Y", "4c", 0, 0, 0], ["Y", "16l", 0.1644, 0.6644, 0.1424], ["Ga", "8h", 0.3718, 0.8718, 0], ["Te", "4a", 0, 0, 0.25]], "relaxed_in": "r²SCAN", "starting_structure": "a calculated one from the Alexandria database"}, "ground_state": {"method": "r²SCAN", "program": "dft", "energy_above_hull_meV_per_atom": 41, "magnetic_order": "ferromagnetic"}, "notes_on_the_results": {"notes": ["The anisotropy is not settled, since the spins' response to spin–orbit coupling could not be solved."]}, "run_times": {"this_calculation": ["r²SCAN single point with force-theorem magnetic anisotropy, stopped by an error (16 atoms, 5×5×5 k-mesh, spin-polarised): 1.7 min on 16 vCPUs (Intel Xeon)."]}}